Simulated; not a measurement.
{"formula": "CsAcNb2O7", "space_group": "P4/mmm", "property": "electric field gradients and quadrupole couplings", "method": {"name": "r²SCAN", "program": "dft", "known_error": "In our tests on 74 crystals, 83 quadrupole couplings of various elements lay typically 10% from the measured ones, and within 25% four times in five, though small ones can be far off."}, "notes": ["The gradients are for atoms at rest. Vzz is the tensor's principal value of largest size. A coupling is the size of eQVzz/h, for the isotope's tabulated quadrupole moment Q (Stone, IAEA, INDC(NDS)-0833, 2021). A site's number counts its element's sites in the structure's order.", "We haven't compared a gradient at Ac with measurement, so the known error doesn't cover it.", "The values leave out spin–orbit coupling.", "The remaining notes are on the crystal's structure and ground state.", "The gap in r²SCAN is typically 20 to 30% too narrow, by our tests."], "caution": "Some of these results are doubtful; see the notes after them.", "structure": {"cell": {"a": 3.925, "c": 11.438}, "sites": [["Cs", "1a", 0, 0, 0], ["Ac", "1b", 0, 0, 0.5], ["Nb", "2h", 0.5, 0.5, 0.2959], ["O", "1d", 0.5, 0.5, 0.5], ["O", "2h", 0.5, 0.5, 0.1414], ["O", "4i", 0, 0.5, 0.3312]], "relaxed_in": "r²SCAN", "starting_structure": "a calculated one, made by putting other elements into a structure from the Materials Project or the Crystallography Open Database and relaxing it with the learned potential PET-OMat"}, "values": {"sites": {"Cs": {"Vzz_1e21_V_per_m2": 2.06, "asymmetry": 0.0, "isotope": "133Cs", "quadrupole_coupling_size_MHz": 0.171, "highest_NQR_line_MHz": 0.037}, "Ac": {"Vzz_1e21_V_per_m2": 8.4, "asymmetry": 0.0}, "Nb": {"Vzz_1e21_V_per_m2": -3.1, "asymmetry": 0.0, "Vzz_axis": "along c (towards a neighbouring O)", "isotope": "93Nb", "quadrupole_coupling_size_MHz": 24.0, "highest_NQR_line_MHz": 4.0}, "O1": {"Vzz_1e21_V_per_m2": 1.07, "asymmetry": 0.0, "isotope": "17O", "quadrupole_coupling_size_MHz": 0.664, "highest_NQR_line_MHz": 0.199}, "O2": {"Vzz_1e21_V_per_m2": -4.03, "asymmetry": 0.0, "isotope": "17O", "quadrupole_coupling_size_MHz": 2.5, "highest_NQR_line_MHz": 0.749}, "O3": {"Vzz_1e21_V_per_m2": -2.8, "asymmetry": 0.85, "isotope": "17O", "quadrupole_coupling_size_MHz": 1.73, "highest_NQR_line_MHz": 0.469}}}, "ground_state": {"method": "r²SCAN", "program": "dft", "energy_above_hull_meV_per_atom": 0, "magnetic_order": "none"}, "notes_on_the_results": {"notes": ["By Löwdin's projections, Nb's d orbitals hold 3.05 electrons, and dxy + dx²−y² − (dxz + dyz)/2 − dz² is −0.24, with z along the axis of Vzz. These counts move charge from anions to cations, so they compare only between sites with like neighbours, and to about 0.03 electron. A positive imbalance makes Vzz more positive, but uneven p orbitals, which aren't counted, often outweigh it.", "Where the asymmetry is near 1, Vzz's sign and axis say little."]}, "run_times": {"this_property": ["r²SCAN single point with electric field gradients (11 atoms, 256 k-points): 22 s on 4 vCPUs (Intel Xeon).", "r²SCAN single point (11 atoms, 256 k-points): 26 s on 4 vCPUs (Intel Xeon).", "Together these used 3.2 vCPU-minutes."]}}